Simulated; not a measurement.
{"formula": "Mn(SO4)F", "space_group": "P-1", "property": "orbital make-up of the electronic states", "method": {"name": "r²SCAN+U (U = 1.7 eV on Mn), with Löwdin's projections of the states", "program": "our DFT code", "known_error": "In our tests on eleven compounds of Cr to Ni, VASP's U, which acts on other orbitals than our DFT code's, gave the d states 1 to 9 points more of the valence edge, in one made the lowest empty state another band's, and moved the d states' centre up by up to 0.4 eV and the anion's p down by up to 0.6 in the five where those were compared, while another choice of orbitals often changes a share by 10 to 60% of itself."}, "notes": ["Our DFT code projects the states on free atoms' orbitals, made orthogonal by Löwdin's method, and our own script averages over energy, so counts and shares are approximate.", "A shell's centre is the mean energy of the middle 80% of its filled states, over all its element's atoms, and its marks are the means around their 10% and 90% points. Its count includes its share of the bonds, so a formally empty shell has one too.", "What a shell has below the lowest energy that is counted, as in the 2s bands of N, O and F, is left out, so its count can be short.", "Energies are from the valence-band top, and states are counted down to −12 eV. A shell may have gaps between its marks, so its centre is a mean and needn't be a level. Weight in a distant band can pull a mark far out, and the centre too.", "The U lowers the filled states of the shell that it acts on and raises the empty ones, so these figures depend on its size.", "The shares of the highest filled and the lowest empty state are means over any states that are degenerate with them. Those within 0.3 eV can differ, since a flatter band nearby can outweigh that state.", "The rest of the states lies in shells that aren't named, such as most elements' outer s, or in no orbital, as between the atoms. Most metals' empty p shells aren't projected on, so their neighbours' counts and shares take in part of that weight.", "The remaining notes are on the crystal's structure and ground state.", "In our tests on oxides, the gap in r²SCAN with a U missed measured ones by 0.5 eV on average, and was about as often too wide as too narrow.", "r²SCAN+U can choose the wrong magnetic order, or give one to a crystal that really has none."], "caution": "The crystal's structure or ground state is in some doubt; see the notes after the results.", "values": {"filled_shells": {"Mn 3d": {"electrons_per_atom": 4.8, "centre_eV": -3.44, "lower_mark_eV": -6.2, "upper_mark_eV": -0.8}, "S 3p": {"electrons_per_atom": 1.2, "centre_eV": -6.74, "lower_mark_eV": -7.8, "upper_mark_eV": -3.3}, "O 2p": {"electrons_per_atom": 4.9, "centre_eV": -3.49, "lower_mark_eV": -7.7, "upper_mark_eV": -0.9}, "F 2p": {"electrons_per_atom": 5.6, "centre_eV": -3.64, "lower_mark_eV": -5.6, "upper_mark_eV": -1.9}}, "shares_within_0.3_eV_of_the_valence_band_top_percent": {"O 2p": 48, "Mn 3d": 38, "F 2p": 10, "the rest": 4}, "shares_within_0.3_eV_of_the_conduction_band_bottom_percent": {"Mn 3d": 54, "O 2p": 36, "S 3p": 1, "F 2p": 1, "the rest": 8}, "shares_of_the_highest_filled_state_percent": {"O 2p": 44, "Mn 3d": 40, "F 2p": 12, "the rest": 4}, "shares_of_the_lowest_empty_state_percent": {"Mn 3d": 54, "O 2p": 36, "S 3p": 2, "the rest": 8}, "other_spins_edge_below_the_valence_band_top_eV": 0.67, "other_spins_edge_above_the_conduction_band_bottom_eV": 2.32, "top_and_bottom_have_opposite_spins": false}, "structure": {"cell": {"a": 5.035, "b": 5.305, "c": 7.36, "alpha": 110.17, "beta": 109.55, "gamma": 92.02}, "sites": [["Mn", "1a", 0, 0, 0], ["Mn", "1h", 0.5, 0.5, 0.5], ["S", "2i", 0.1357, 0.4305, 0.7559], ["O", "2i", 0.1595, 0.2888, 0.8954], ["O", "2i", 0.1511, 0.6536, 0.4141], ["O", "2i", 0.2023, 0.73, 0.8685], ["O", "2i", 0.354, 0.3525, 0.6594], ["F", "2i", 0.3161, 0.1382, 0.2426]], "relaxed_in": "r²SCAN+U (U = 1.7 eV on Mn)", "starting_structure": "a guess, made by putting other elements into another crystal's structure, and relaxing or resizing it with learned potentials"}, "ground_state": {"method": "r²SCAN+U", "program": "our DFT code", "energy_above_hull_meV_per_atom": 0, "magnetic_order": "ferromagnetic"}, "notes_on_the_results": {"notes": ["The remaining notes are on the crystal's structure and ground state.", "The crystal's relaxation moved far from the starting structure.", "The electrons with a U may settle in several states, and this is the lowest that a search found in this cell."]}, "run_times": {"this_property": ["Our DFT code, r²SCAN+U single point with density of states (14 atoms, 120 k-points, 1,296-point k-mesh for the density of states, spin-polarised): 76 s on 16 vCPUs (AMD EPYC)."]}}